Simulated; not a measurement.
{"material": "amorphous Si₀.₈Ga₀.₂O₁.₉ on 4H-SiC", "family": "amorphous insulators on GaN and silicon carbide", "design": {"channel": "4H-SiC", "host": "Si", "guest": "Ga", "share": 0.2, "nitrogen": 0}, "what": "one periodic stack of amorphous Si₀.₈Ga₀.₂O₁.₉ and 4H-SiC(0001), with two interfaces", "formula": "Ga8C120H24O88Si152", "method": "Quenched from the melt with the learned potential PET-MAD, and partly relaxed in r²SCAN with the channel's inner planes held. The barriers use this stack's line-up, HSE06 edges for the channel, and dielectric-dependent PBE0 edges for the vibrating glass. The channel is two mirrored halves, whose backs are capped with hydrogen and face each other across a gap.", "check_against_measurements": {"summary": "Barriers for holes were compared with 18 photoemission values from three groups, mostly of simple oxides on GaN. A change of insulator within one group's values was 0.63 eV off, against 1.03 eV for predicting no change, but among the metal oxides alone it was hardly better than predicting no change. Barriers for electrons failed the same check (1.6 eV off, no better than no change), and oxynitrides, the interface's own dipole and the other properties are unchecked.", "properties": {"barrier for holes": {"bar": "missed, with an error in a change of 0.63 eV, where 0.5 was allowed and predicting no change gives 1.03", "least_change_taken_as_resolved": "0.65 eV"}}, "failed": {"barrier for electrons": "an error in a change of 1.63 eV, against a bar of 0.50 and 1.60 for predicting no change"}}, "known_limit": "Against 12 measured cases on GaN and SiC, ten of this method's conduction edges were within about 0.8 eV, as often high as low. MgO's was about 3 eV too low, and that of an oxide of Al and Ti 1.5 eV too high. So a change in the barrier for electrons between insulators was no better than predicting none.", "caveats": ["By our own rule, a cell is partly crystallised if its cations' strongest Bragg peak is over half a perfect crystal's. Glassy ones have 0.15 to 0.4 of it, and some lie between.", "The hybrid's gaps of these glasses can miss those of real films by about 2 eV either way. Silica's is 9.9 eV against a measured 8.9 (Afanas'ev and Stesmans, 2000), and MgO's barriers on GaN are 2.3 eV for holes and 0.1 for electrons, against a measured 1.2 and 2.8 (Supardan and colleagues, 2019)."], "against_photoemission": "This very pair wasn't compared. In the check's SiO₂ on 4H-SiC, the insulator's conduction edge over the channel's valence edge is 0.13 eV above one group's measured value, and the barrier for holes is 0.88 eV above one group's measured value. This design may miss by another amount.", "quench_ps": 13.8, "partly_crystallised": false, "strongest_bragg_peak_of_the_cations": 0.226, "barriers_ev": {"electrons": 1.667, "holes": 3.418}, "r2scan_gap_at_one_k_point_ev": 2.833, "largest_force_left_ev_angstrom": 0.202, "structure_from_learned_potential": {"lattice_angstrom": [[9.228, 5.328, 0.0], [-9.228, 5.328, 0.0], [0.0, 0.0, 46.175]], "sites_fractional": [["Si", 0.0006, 0.504, 0.5917], ["Si", 0.1687, 0.8403, 0.5931], ["Si", 0.0016, 0.999, 0.5922], ["Si", 0.163, 0.3367, 0.5944], ["Si", 0.3341, 0.67, 0.5933], ["Si", 0.3358, 0.179, 0.5948], ["Si", 0.4991, 0.5011, 0.5932], ["Si", 0.6636, 0.83, 0.5924], ["Si", 0.5003, 0.0077, 0.5947], ["Si", 0.6758, 0.3356, 0.5932], ["Si", 0.8332, 0.6664, 0.591], ["Si", 0.8322, 0.1596, 0.5934], ["C", 0.1688, 0.6718, 0.5802], ["C", 0.3348, 0.0084, 0.5809], ["C", 0.167, 0.1711, 0.5803], ["C", 0.3323, 0.5019, 0.5801], ["C", 0.4997, 0.8385, 0.5805], ["C", 0.5058, 0.3367, 0.5806], ["C", 0.6649, 0.6654, 0.5791], ["C", 0.8332, 0.9957, 0.5794], ["C", 0.6685, 0.1664, 0.58], ["C", 0.8345, 0.5014, 0.5782], ["C", 0.0011, 0.8334, 0.5787], ["C", 0.9967, 0.3327, 0.5801], ["Si", 0.1671, 0.6678, 0.5389], ["Si", 0.3338, 0.002, 0.5394], ["Si", 0.167, 0.1677, 0.5392], ["Si", 0.3329, 0.5002, 0.5391], ["Si", 0.4998, 0.8346, 0.5392], ["Si", 0.501, 0.3336, 0.5393], ["Si", 0.6659, 0.6661, 0.5385], ["Si", 0.8332, 0.9992, 0.5387], ["Si", 0.6668, 0.1664, 0.5391], ["Si", 0.8331, 0.4998, 0.5381], ["Si", 0.0004, 0.8333, 0.5383], ["Si", 0.9992, 0.3328, 0.5391], ["C", 0.1667, 0.5, 0.5254], ["C", 0.3333, 0.8333, 0.5254], ["C", 0.1667, 1.0, 0.5254], ["C", 0.3333, 0.3333, 0.5254], ["C", 0.5, 0.6667, 0.5254], ["C", 0.5, 0.1667, 0.5254], ["C", 0.6667, 0.5, 0.5254], ["C", 0.8333, 0.8333, 0.5254], ["C", 0.6667, 1.0, 0.5254], ["C", 0.8333, 0.3333, 0.5254], ["C", 0.0, 0.6667, 0.5254], ["C", 0.0, 0.1667, 0.5254], ["Si", 0.1667, 0.5, 0.4844], ["Si", 0.3333, 0.8333, 0.4844], ["Si", 0.1667, 1.0, 0.4844], ["Si", 0.3333, 0.3333, 0.4844], ["Si", 0.5, 0.6667, 0.4844], ["Si", 0.5, 0.1667, 0.4844], ["Si", 0.6667, 0.5, 0.4844], ["Si", 0.8333, 0.8333, 0.4844], ["Si", 0.6667, 1.0, 0.4844], ["Si", 0.8333, 0.3333, 0.4844], ["Si", 0.0, 0.6667, 0.4844], ["Si", 0.0, 0.1667, 0.4844], ["C", 0.1667, 0.6667, 0.4708], ["C", 0.3333, 0.0, 0.4708], ["C", 0.1667, 0.1667, 0.4708], ["C", 0.3333, 0.5, 0.4708], ["C", 0.5, 0.8333, 0.4708], ["C", 0.5, 0.3333, 0.4708], ["C", 0.6667, 0.6667, 0.4708], ["C", 0.8333, 0.0, 0.4708], ["C", 0.6667, 0.1667, 0.4708], ["C", 0.8333, 0.5, 0.4708], ["C", 0.0, 0.8333, 0.4708], ["C", 0.0, 0.3333, 0.4708], ["Si", 0.1667, 0.6667, 0.4299], ["Si", 0.3333, 0.0, 0.4299], ["Si", 0.1667, 0.1667, 0.4299], ["Si", 0.3333, 0.5, 0.4299], ["Si", 0.5, 0.8333, 0.4299], ["Si", 0.5, 0.3333, 0.4299], ["Si", 0.6667, 0.6667, 0.4299], ["Si", 0.8333, 0.0, 0.4299], ["Si", 0.6667, 0.1667, 0.4299], ["Si", 0.8333, 0.5, 0.4299], ["Si", 0.0, 0.8333, 0.4299], ["Si", 0.0, 0.3333, 0.4299], ["C", 1.0, 0.5, 0.4164], ["C", 0.1667, 0.8333, 0.4164], ["C", 0.0, 0.0, 0.4164], ["C", 0.1667, 0.3333, 0.4164], ["C", 0.3333, 0.6667, 0.4164], ["C", 0.3333, 0.1667, 0.4164], ["C", 0.5, 0.5, 0.4164], ["C", 0.6667, 0.8333, 0.4164], ["C", 0.5, 1.0, 0.4164], ["C", 0.6667, 0.3333, 0.4164], ["C", 0.8333, 0.6667, 0.4164], ["C", 0.8333, 0.1667, 0.4164], ["Si", 1.0, 0.5, 0.3754], ["Si", 0.1667, 0.8333, 0.3754], ["Si", 0.0, 0.0, 0.3754], ["Si", 0.1667, 0.3333, 0.3754], ["Si", 0.3333, 0.6667, 0.3754], ["Si", 0.3333, 0.1667, 0.3754], ["Si", 0.5, 0.5, 0.3754], ["Si", 0.6667, 0.8333, 0.3754], ["Si", 0.5, 1.0, 0.3754], ["Si", 0.6667, 0.3333, 0.3754], ["Si", 0.8333, 0.6667, 0.3754], ["Si", 0.8333, 0.1667, 0.3754], ["C", 0.1667, 0.6667, 0.3617], ["C", 0.3333, 0.0, 0.3617], ["C", 0.1667, 0.1667, 0.3617], ["C", 0.3333, 0.5, 0.3617], ["C", 0.5, 0.8333, 0.3617], ["C", 0.5, 0.3333, 0.3617], ["C", 0.6667, 0.6667, 0.3617], ["C", 0.8333, 0.0, 0.3617], ["C", 0.6667, 0.1667, 0.3617], ["C", 0.8333, 0.5, 0.3617], ["C", 0.0, 0.8333, 0.3617], ["C", 0.0, 0.3333, 0.3617], ["H", 0.1667, 0.6667, 0.3385], ["H", 0.3333, 0.0, 0.3385], ["H", 0.1667, 0.1667, 0.3385], ["H", 0.3333, 0.5, 0.3385], ["H", 0.5, 0.8333, 0.3385], ["H", 0.5, 0.3333, 0.3385], ["H", 0.6667, 0.6667, 0.3385], ["H", 0.8333, 0.0, 0.3385], ["H", 0.6667, 0.1667, 0.3385], ["H", 0.8333, 0.5, 0.3385], ["H", 0.0, 0.8333, 0.3385], ["H", 0.0, 0.3333, 0.3385], ["Si", 0.9966, 0.5046, 0.9994], ["Si", 0.171, 0.8391, 0.9992], ["Si", 0.0011, 0.0116, 0.9993], ["Si", 0.1711, 0.339, 0.9988], ["Si", 0.3306, 0.6649, 0.9988], ["Si", 0.3357, 0.1704, 0.0016], ["Si", 0.5007, 0.4979, 0.0007], ["Si", 0.6696, 0.8321, 0.0], ["Si", 0.5001, 0.0011, 0.0001], ["Si", 0.6624, 0.3335, 0.0017], ["Si", 0.8306, 0.6638, 0.9995], ["Si", 0.8252, 0.1662, 0.9978], ["C", 0.1664, 0.6691, 0.0129], ["C", 0.3347, 0.0022, 0.0139], ["C", 0.1688, 0.1719, 0.0136], ["C", 0.3352, 0.5027, 0.0135], ["C", 0.4993, 0.8319, 0.0123], ["C", 0.4994, 0.3347, 0.0159], ["C", 0.6667, 0.6656, 0.0137], ["C", 0.8316, 0.0035, 0.0132], ["C", 0.665, 0.1676, 0.014], ["C", 0.8313, 0.4999, 0.0143], ["C", 0.9997, 0.8375, 0.0112], ["C", 0.9981, 0.3341, 0.0108], ["Si", 0.1667, 0.6671, 0.0542], ["Si", 0.3337, 0.0002, 0.0547], ["Si", 0.167, 0.1679, 0.0545], ["Si", 0.3337, 0.5004, 0.0544], ["Si", 0.4996, 0.8327, 0.054], ["Si", 0.4999, 0.3336, 0.0556], ["Si", 0.6667, 0.6662, 0.0546], ["Si", 0.833, 0.001, 0.0542], ["Si", 0.6666, 0.1667, 0.0547], ["Si", 0.833, 0.5, 0.0548], ["Si", 0.9999, 0.8343, 0.0536], ["Si", 0.9993, 0.3331, 0.0534], ["C", 0.1667, 0.5, 0.068], ["C", 0.3333, 0.8333, 0.068], ["C", 0.1667, 1.0, 0.068], ["C", 0.3333, 0.3333, 0.068], ["C", 0.5, 0.6667, 0.068], ["C", 0.5, 0.1667, 0.068], ["C", 0.6667, 0.5, 0.068], ["C", 0.8333, 0.8333, 0.068], ["C", 0.6667, 1.0, 0.068], ["C", 0.8333, 0.3333, 0.068], ["C", 0.0, 0.6667, 0.068], ["C", 0.0, 0.1667, 0.068], ["Si", 0.1667, 0.5, 0.1091], ["Si", 0.3333, 0.8333, 0.1091], ["Si", 0.1667, 1.0, 0.1091], ["Si", 0.3333, 0.3333, 0.1091], ["Si", 0.5, 0.6667, 0.1091], ["Si", 0.5, 0.1667, 0.1091], ["Si", 0.6667, 0.5, 0.1091], ["Si", 0.8333, 0.8333, 0.1091], ["Si", 0.6667, 1.0, 0.1091], ["Si", 0.8333, 0.3333, 0.1091], ["Si", 0.0, 0.6667, 0.1091], ["Si", 0.0, 0.1667, 0.1091], ["C", 0.1667, 0.6667, 0.1227], ["C", 0.3333, 0.0, 0.1227], ["C", 0.1667, 0.1667, 0.1227], ["C", 0.3333, 0.5, 0.1227], ["C", 0.5, 0.8333, 0.1227], ["C", 0.5, 0.3333, 0.1227], ["C", 0.6667, 0.6667, 0.1227], ["C", 0.8333, 0.0, 0.1227], ["C", 0.6667, 0.1667, 0.1227], ["C", 0.8333, 0.5, 0.1227], ["C", 0.0, 0.8333, 0.1227], ["C", 0.0, 0.3333, 0.1227], ["Si", 0.1667, 0.6667, 0.1636], ["Si", 0.3333, 0.0, 0.1636], ["Si", 0.1667, 0.1667, 0.1636], ["Si", 0.3333, 0.5, 0.1636], ["Si", 0.5, 0.8333, 0.1636], ["Si", 0.5, 0.3333, 0.1636], ["Si", 0.6667, 0.6667, 0.1636], ["Si", 0.8333, 0.0, 0.1636], ["Si", 0.6667, 0.1667, 0.1636], ["Si", 0.8333, 0.5, 0.1636], ["Si", 0.0, 0.8333, 0.1636], ["Si", 0.0, 0.3333, 0.1636], ["C", 1.0, 0.5, 0.1771], ["C", 0.1667, 0.8333, 0.1771], ["C", 0.0, 0.0, 0.1771], ["C", 0.1667, 0.3333, 0.1771], ["C", 0.3333, 0.6667, 0.1771], ["C", 0.3333, 0.1667, 0.1771], ["C", 0.5, 0.5, 0.1771], ["C", 0.6667, 0.8333, 0.1771], ["C", 0.5, 1.0, 0.1771], ["C", 0.6667, 0.3333, 0.1771], ["C", 0.8333, 0.6667, 0.1771], ["C", 0.8333, 0.1667, 0.1771], ["Si", 1.0, 0.5, 0.2181], ["Si", 0.1667, 0.8333, 0.2181], ["Si", 0.0, 0.0, 0.2181], ["Si", 0.1667, 0.3333, 0.2181], ["Si", 0.3333, 0.6667, 0.2181], ["Si", 0.3333, 0.1667, 0.2181], ["Si", 0.5, 0.5, 0.2181], ["Si", 0.6667, 0.8333, 0.2181], ["Si", 0.5, 1.0, 0.2181], ["Si", 0.6667, 0.3333, 0.2181], ["Si", 0.8333, 0.6667, 0.2181], ["Si", 0.8333, 0.1667, 0.2181], ["C", 0.1667, 0.6667, 0.2318], ["C", 0.3333, 0.0, 0.2318], ["C", 0.1667, 0.1667, 0.2318], ["C", 0.3333, 0.5, 0.2318], ["C", 0.5, 0.8333, 0.2318], ["C", 0.5, 0.3333, 0.2318], ["C", 0.6667, 0.6667, 0.2318], ["C", 0.8333, 0.0, 0.2318], ["C", 0.6667, 0.1667, 0.2318], ["C", 0.8333, 0.5, 0.2318], ["C", 0.0, 0.8333, 0.2318], ["C", 0.0, 0.3333, 0.2318], ["H", 0.1667, 0.6667, 0.2549], ["H", 0.3333, 0.0, 0.2549], ["H", 0.1667, 0.1667, 0.2549], ["H", 0.3333, 0.5, 0.2549], ["H", 0.5, 0.8333, 0.2549], ["H", 0.5, 0.3333, 0.2549], ["H", 0.6667, 0.6667, 0.2549], ["H", 0.8333, 0.0, 0.2549], ["H", 0.6667, 0.1667, 0.2549], ["H", 0.8333, 0.5, 0.2549], ["H", 0.0, 0.8333, 0.2549], ["H", 0.0, 0.3333, 0.2549], ["Si", 0.053, 0.6886, 0.7591], ["O", 0.1286, 0.6856, 0.7273], ["Si", 0.162, 0.8713, 0.9308], ["O", 0.1601, 0.6773, 0.7823], ["O", 0.17, 0.0538, 0.6738], ["O", 0.4443, 0.1108, 0.6854], ["Si", 0.4994, 0.263, 0.7019], ["Si", 0.5587, 0.8085, 0.8463], ["O", 0.6792, 0.0589, 0.7873], ["O", 0.5082, 0.0028, 0.9649], ["O", 0.0124, 0.7246, 0.9241], ["O", 0.5206, 0.3687, 0.6743], ["O", 0.3655, 0.2577, 0.7213], ["O", 0.0448, 0.1964, 0.9132], ["O", 0.3653, 0.2436, 0.8306], ["Si", 0.8325, 0.4288, 0.8851], ["O", 0.5346, 0.1229, 0.8235], ["O", 0.2265, 0.8226, 0.8475], ["Si", 0.8567, 0.4158, 0.6482], ["O", 0.1002, 0.0683, 0.735], ["O", 0.3705, 0.5219, 0.9186], ["Si", 0.1793, 0.5787, 0.7148], ["O", 0.93, 0.7492, 0.8172], ["O", 0.6081, 0.1558, 0.9177], ["O", 0.4863, 0.3098, 0.9176], ["O", 0.823, 0.6413, 0.9643], ["O", 0.9873, 0.1627, 0.6794], ["Si", 0.502, 0.0283, 0.6654], ["Si", 0.2443, 0.2166, 0.746], ["Si", 0.5345, 0.2187, 0.8959], ["O", 0.17, 0.3668, 0.8697], ["Ga", 0.5413, 0.2916, 0.8149], ["O", 0.1488, 0.5284, 0.8304], ["O", 0.7093, 0.3391, 0.6285], ["Si", 0.6424, 0.0712, 0.942], ["Si", 0.5889, 0.0137, 0.8173], ["O", 0.3309, 0.6741, 0.6286], ["O", 0.0096, 0.985, 0.6273], ["Si", 0.497, 0.3279, 0.9522], ["O", 0.1179, 0.4695, 0.92], ["O", 0.891, 0.9298, 0.7786], ["O", 0.981, 0.8051, 0.6699], ["O", 0.1816, 0.327, 0.7498], ["Ga", 0.113, 0.357, 0.6674], ["Si", 0.9232, 0.991, 0.7463], ["O", 0.8248, 0.1261, 0.6278], ["O", 0.6411, 0.6989, 0.9136], ["O", 0.9105, 0.3289, 0.8845], ["O", 0.1572, 0.0204, 0.9267], ["O", 0.1444, 0.2779, 0.8151], ["O", 0.7912, 0.1552, 0.9623], ["O", 0.914, 0.5708, 0.8659], ["O", 0.6676, 0.0907, 0.675], ["O", 0.1732, 0.8638, 0.6287], ["Ga", 0.0025, 0.752, 0.8527], ["O", 0.8826, 0.5778, 0.7547], ["O", 0.6441, 0.3197, 0.72], ["O", 0.471, 0.7298, 0.8757], ["O", 0.3407, 0.2134, 0.6302], ["Si", 0.6565, 0.7826, 0.6611], ["O", 0.8431, 0.5194, 0.6719], ["O", 0.9861, 0.5223, 0.9645], ["Ga", 0.4433, 0.5324, 0.7105], ["O", 0.4014, 0.0983, 0.8765], ["Si", 0.2583, 0.9375, 0.8752], ["Si", 0.9982, 0.8795, 0.7946], ["O", 0.6369, 0.7233, 0.8347], ["O", 0.9939, 0.512, 0.6269], ["O", 0.5833, 0.5477, 0.7332], ["Si", 0.7169, 0.8475, 0.9311], ["O", 0.1951, 0.8546, 0.9644], ["O", 0.651, 0.9497, 0.9227], ["O", 0.4992, 0.0292, 0.6298], ["O", 0.7802, 0.9417, 0.67], ["O", 0.668, 0.9832, 0.845], ["O", 0.6872, 0.8229, 0.9655], ["O", 0.8138, 0.4646, 0.9188], ["O", 0.4914, 0.6983, 0.6751], ["O", 0.502, 0.4743, 0.9652], ["O", 0.0521, 0.4068, 0.7163], ["O", 0.8312, 0.6588, 0.6259], ["O", 0.1926, 0.3628, 0.9636], ["Si", 0.541, 0.5454, 0.8385], ["O", 0.6401, 0.3248, 0.778], ["Si", 0.0583, 0.3377, 0.8962], ["O", 0.1595, 0.3432, 0.6292], ["O", 0.2744, 0.8736, 0.9068], ["Si", 0.2089, 0.4213, 0.8362], ["Ga", 0.0023, 0.0026, 0.6941], ["O", 0.195, 0.5815, 0.6777], ["Si", 0.2497, 0.503, 0.9419], ["O", 0.6641, 0.3257, 0.874], ["Ga", 0.6917, 0.469, 0.7469], ["Si", 0.8369, 0.658, 0.6607], ["Si", 0.0192, 0.3038, 0.7454], ["Si", 0.4007, 0.3592, 0.6515], ["O", 0.1153, 0.0187, 0.8124], ["O", 0.0695, 0.8463, 0.7664], ["O", 0.9025, 0.1319, 0.7409], ["O", 0.5194, 0.5102, 0.8731], ["Si", 0.3485, 0.7048, 0.6626], ["O", 0.3149, 0.6453, 0.9631], ["O", 0.0977, 0.9208, 0.8732], ["O", 0.3342, 0.6052, 0.7248], ["O", 0.4865, 0.4927, 0.6286], ["O", 0.6403, 0.801, 0.627], ["O", 0.3088, 0.4007, 0.6761], ["Si", 0.2293, 0.1883, 0.8102], ["Ga", 0.7536, 0.2442, 0.7761], ["Si", 0.9068, 0.5839, 0.9428], ["O", 0.6272, 0.4833, 0.8216], ["O", 0.3016, 0.2065, 0.7773], ["Si", 0.0288, 0.0575, 0.9305], ["O", 0.943, 0.3525, 0.7691], ["O", 0.8593, 0.8835, 0.7194], ["Si", 0.8252, 0.118, 0.6635], ["O", 0.9067, 0.3148, 0.6648], ["O", 0.0076, 0.0573, 0.9655], ["O", 0.4556, 0.8282, 0.8193], ["O", 0.3824, 0.861, 0.6727], ["O", 0.7008, 0.667, 0.6721], ["Ga", 0.2413, 0.7119, 0.8177], ["O", 0.3811, 0.5118, 0.8277], ["Si", 0.0997, 0.9354, 0.6487], ["O", 0.8804, 0.9189, 0.9201], ["O", 0.3553, 0.1892, 0.9665], ["O", 0.6405, 0.3296, 0.9663], ["Si", 0.4946, 0.6114, 0.8954]]}, "structure_after_r2scan": {"lattice_angstrom": [[9.228, 5.328, 0.0], [-9.228, 5.328, 0.0], [0.0, 0.0, 46.175]], "sites_fractional": [["Si", 0.9996, 0.5028, 0.592], ["Si", 0.1673, 0.8392, 0.5933], ["Si", 0.0013, 0.9989, 0.5923], ["Si", 0.1607, 0.3352, 0.5936], ["Si", 0.3326, 0.6689, 0.5938], ["Si", 0.3358, 0.1774, 0.5947], ["Si", 0.4981, 0.4999, 0.5933], ["Si", 0.6642, 0.83, 0.5925], ["Si", 0.4993, 0.007, 0.5953], ["Si", 0.6748, 0.3352, 0.5934], ["Si", 0.8314, 0.6656, 0.5911], ["Si", 0.8316, 0.16, 0.5936], ["C", 0.1678, 0.6709, 0.5804], ["C", 0.334, 0.0068, 0.581], ["C", 0.1669, 0.1701, 0.5802], ["C", 0.3318, 0.5017, 0.5803], ["C", 0.499, 0.8377, 0.5811], ["C", 0.5052, 0.3361, 0.5806], ["C", 0.6639, 0.6649, 0.5791], ["C", 0.8331, 0.9964, 0.5796], ["C", 0.6672, 0.1657, 0.5803], ["C", 0.834, 0.5014, 0.5784], ["C", 0.9998, 0.8326, 0.5789], ["C", 0.9949, 0.3324, 0.5797], ["Si", 0.1669, 0.6676, 0.5391], ["Si", 0.3337, 0.0018, 0.5395], ["Si", 0.167, 0.1674, 0.5392], ["Si", 0.333, 0.5003, 0.5392], ["Si", 0.4996, 0.8345, 0.5395], ["Si", 0.5011, 0.3335, 0.5393], ["Si", 0.6657, 0.6659, 0.5386], ["Si", 0.8333, 0.9993, 0.5388], ["Si", 0.6666, 0.1662, 0.5393], ["Si", 0.8331, 0.4997, 0.5383], ["Si", 0.0001, 0.833, 0.5385], ["Si", 0.9985, 0.3326, 0.539], ["C", 0.1667, 0.5, 0.5254], ["C", 0.3333, 0.8333, 0.5254], ["C", 0.1667, 1.0, 0.5254], ["C", 0.3333, 0.3333, 0.5254], ["C", 0.5, 0.6667, 0.5254], ["C", 0.5, 0.1667, 0.5254], ["C", 0.6667, 0.5, 0.5254], ["C", 0.8333, 0.8333, 0.5254], ["C", 0.6667, 1.0, 0.5254], ["C", 0.8333, 0.3333, 0.5254], ["C", 0.0, 0.6667, 0.5254], ["C", 0.0, 0.1667, 0.5254], ["Si", 0.1667, 0.5, 0.4844], ["Si", 0.3333, 0.8333, 0.4844], ["Si", 0.1667, 1.0, 0.4844], ["Si", 0.3333, 0.3333, 0.4844], ["Si", 0.5, 0.6667, 0.4844], ["Si", 0.5, 0.1667, 0.4844], ["Si", 0.6667, 0.5, 0.4844], ["Si", 0.8333, 0.8333, 0.4844], ["Si", 0.6667, 1.0, 0.4844], ["Si", 0.8333, 0.3333, 0.4844], ["Si", 0.0, 0.6667, 0.4844], ["Si", 0.0, 0.1667, 0.4844], ["C", 0.1667, 0.6667, 0.4708], ["C", 0.3333, 0.0, 0.4708], ["C", 0.1667, 0.1667, 0.4708], ["C", 0.3333, 0.5, 0.4708], ["C", 0.5, 0.8333, 0.4708], ["C", 0.5, 0.3333, 0.4708], ["C", 0.6667, 0.6667, 0.4708], ["C", 0.8333, 0.0, 0.4708], ["C", 0.6667, 0.1667, 0.4708], ["C", 0.8333, 0.5, 0.4708], ["C", 0.0, 0.8333, 0.4708], ["C", 0.0, 0.3333, 0.4708], ["Si", 0.1667, 0.6667, 0.4299], ["Si", 0.3333, 0.0, 0.4299], ["Si", 0.1667, 0.1667, 0.4299], ["Si", 0.3333, 0.5, 0.4299], ["Si", 0.5, 0.8333, 0.4299], ["Si", 0.5, 0.3333, 0.4299], ["Si", 0.6667, 0.6667, 0.4299], ["Si", 0.8333, 0.0, 0.4299], ["Si", 0.6667, 0.1667, 0.4299], ["Si", 0.8333, 0.5, 0.4299], ["Si", 0.0, 0.8333, 0.4299], ["Si", 0.0, 0.3333, 0.4299], ["C", 1.0, 0.5, 0.4164], ["C", 0.1667, 0.8333, 0.4164], ["C", 0.0, 0.0, 0.4164], ["C", 0.1667, 0.3333, 0.4164], ["C", 0.3333, 0.6667, 0.4164], ["C", 0.3333, 0.1667, 0.4164], ["C", 0.5, 0.5, 0.4164], ["C", 0.6667, 0.8333, 0.4164], ["C", 0.5, 1.0, 0.4164], ["C", 0.6667, 0.3333, 0.4164], ["C", 0.8333, 0.6667, 0.4164], ["C", 0.8333, 0.1667, 0.4164], ["Si", 1.0, 0.5, 0.3754], ["Si", 0.1667, 0.8333, 0.3754], ["Si", 0.0, 0.0, 0.3754], ["Si", 0.1667, 0.3333, 0.3754], ["Si", 0.3333, 0.6667, 0.3754], ["Si", 0.3333, 0.1667, 0.3754], ["Si", 0.5, 0.5, 0.3754], ["Si", 0.6667, 0.8333, 0.3754], ["Si", 0.5, 1.0, 0.3754], ["Si", 0.6667, 0.3333, 0.3754], ["Si", 0.8333, 0.6667, 0.3754], ["Si", 0.8333, 0.1667, 0.3754], ["C", 0.1667, 0.6667, 0.3617], ["C", 0.3333, 0.0, 0.3617], ["C", 0.1667, 0.1667, 0.3617], ["C", 0.3333, 0.5, 0.3617], ["C", 0.5, 0.8333, 0.3617], ["C", 0.5, 0.3333, 0.3617], ["C", 0.6667, 0.6667, 0.3617], ["C", 0.8333, 0.0, 0.3617], ["C", 0.6667, 0.1667, 0.3617], ["C", 0.8333, 0.5, 0.3617], ["C", 0.0, 0.8333, 0.3617], ["C", 0.0, 0.3333, 0.3617], ["H", 0.1667, 0.6667, 0.3385], ["H", 0.3333, 0.0, 0.3385], ["H", 0.1667, 0.1667, 0.3385], ["H", 0.3333, 0.5, 0.3385], ["H", 0.5, 0.8333, 0.3385], ["H", 0.5, 0.3333, 0.3385], ["H", 0.6667, 0.6667, 0.3385], ["H", 0.8333, 0.0, 0.3385], ["H", 0.6667, 0.1667, 0.3385], ["H", 0.8333, 0.5, 0.3385], ["H", 0.0, 0.8333, 0.3385], ["H", 0.0, 0.3333, 0.3385], ["Si", 0.9969, 0.5006, 0.9999], ["Si", 0.1705, 0.835, 0.9999], ["Si", 0.0012, 0.0065, 0.9998], ["Si", 0.1701, 0.3348, 0.9995], ["Si", 0.331, 0.661, 0.9989], ["Si", 0.3353, 0.1667, 0.0019], ["Si", 0.5006, 0.4942, 0.001], ["Si", 0.6704, 0.8288, 0.0006], ["Si", 0.5002, 0.9977, 0.0004], ["Si", 0.6631, 0.3301, 0.0022], ["Si", 0.8312, 0.6603, 0.9996], ["Si", 0.8258, 0.1619, 0.9984], ["C", 0.1669, 0.6658, 0.013], ["C", 0.3345, 0.999, 0.014], ["C", 0.1684, 0.1682, 0.0138], ["C", 0.3352, 0.4994, 0.0137], ["C", 0.4997, 0.8288, 0.0123], ["C", 0.4994, 0.3312, 0.0161], ["C", 0.6668, 0.6621, 0.0138], ["C", 0.8324, 0.0001, 0.0135], ["C", 0.6652, 0.1645, 0.0142], ["C", 0.8318, 0.4969, 0.0145], ["C", 0.9996, 0.8339, 0.0116], ["C", 0.9979, 0.3309, 0.0112], ["Si", 0.1669, 0.6665, 0.0541], ["Si", 0.3338, 0.9999, 0.0547], ["Si", 0.1671, 0.1673, 0.0546], ["Si", 0.3339, 0.5, 0.0544], ["Si", 0.4996, 0.832, 0.054], ["Si", 0.4998, 0.3331, 0.0556], ["Si", 0.6666, 0.6654, 0.0546], ["Si", 0.8331, 0.0004, 0.0543], ["Si", 0.6665, 0.1662, 0.0547], ["Si", 0.8329, 0.4994, 0.0548], ["Si", 0.9997, 0.8335, 0.0537], ["Si", 0.9991, 0.3324, 0.0536], ["C", 0.1667, 0.5, 0.068], ["C", 0.3333, 0.8333, 0.068], ["C", 0.1667, 1.0, 0.068], ["C", 0.3333, 0.3333, 0.068], ["C", 0.5, 0.6667, 0.068], ["C", 0.5, 0.1667, 0.068], ["C", 0.6667, 0.5, 0.068], ["C", 0.8333, 0.8333, 0.068], ["C", 0.6667, 1.0, 0.068], ["C", 0.8333, 0.3333, 0.068], ["C", 0.0, 0.6667, 0.068], ["C", 0.0, 0.1667, 0.068], ["Si", 0.1667, 0.5, 0.1091], ["Si", 0.3333, 0.8333, 0.1091], ["Si", 0.1667, 1.0, 0.1091], ["Si", 0.3333, 0.3333, 0.1091], ["Si", 0.5, 0.6667, 0.1091], ["Si", 0.5, 0.1667, 0.1091], ["Si", 0.6667, 0.5, 0.1091], ["Si", 0.8333, 0.8333, 0.1091], ["Si", 0.6667, 1.0, 0.1091], ["Si", 0.8333, 0.3333, 0.1091], ["Si", 0.0, 0.6667, 0.1091], ["Si", 0.0, 0.1667, 0.1091], ["C", 0.1667, 0.6667, 0.1227], ["C", 0.3333, 0.0, 0.1227], ["C", 0.1667, 0.1667, 0.1227], ["C", 0.3333, 0.5, 0.1227], ["C", 0.5, 0.8333, 0.1227], ["C", 0.5, 0.3333, 0.1227], ["C", 0.6667, 0.6667, 0.1227], ["C", 0.8333, 0.0, 0.1227], ["C", 0.6667, 0.1667, 0.1227], ["C", 0.8333, 0.5, 0.1227], ["C", 0.0, 0.8333, 0.1227], ["C", 0.0, 0.3333, 0.1227], ["Si", 0.1667, 0.6667, 0.1636], ["Si", 0.3333, 0.0, 0.1636], ["Si", 0.1667, 0.1667, 0.1636], ["Si", 0.3333, 0.5, 0.1636], ["Si", 0.5, 0.8333, 0.1636], ["Si", 0.5, 0.3333, 0.1636], ["Si", 0.6667, 0.6667, 0.1636], ["Si", 0.8333, 0.0, 0.1636], ["Si", 0.6667, 0.1667, 0.1636], ["Si", 0.8333, 0.5, 0.1636], ["Si", 0.0, 0.8333, 0.1636], ["Si", 0.0, 0.3333, 0.1636], ["C", 1.0, 0.5, 0.1771], ["C", 0.1667, 0.8333, 0.1771], ["C", 0.0, 0.0, 0.1771], ["C", 0.1667, 0.3333, 0.1771], ["C", 0.3333, 0.6667, 0.1771], ["C", 0.3333, 0.1667, 0.1771], ["C", 0.5, 0.5, 0.1771], ["C", 0.6667, 0.8333, 0.1771], ["C", 0.5, 1.0, 0.1771], ["C", 0.6667, 0.3333, 0.1771], ["C", 0.8333, 0.6667, 0.1771], ["C", 0.8333, 0.1667, 0.1771], ["Si", 1.0, 0.5, 0.2181], ["Si", 0.1667, 0.8333, 0.2181], ["Si", 0.0, 0.0, 0.2181], ["Si", 0.1667, 0.3333, 0.2181], ["Si", 0.3333, 0.6667, 0.2181], ["Si", 0.3333, 0.1667, 0.2181], ["Si", 0.5, 0.5, 0.2181], ["Si", 0.6667, 0.8333, 0.2181], ["Si", 0.5, 1.0, 0.2181], ["Si", 0.6667, 0.3333, 0.2181], ["Si", 0.8333, 0.6667, 0.2181], ["Si", 0.8333, 0.1667, 0.2181], ["C", 0.1667, 0.6667, 0.2318], ["C", 0.3333, 0.0, 0.2318], ["C", 0.1667, 0.1667, 0.2318], ["C", 0.3333, 0.5, 0.2318], ["C", 0.5, 0.8333, 0.2318], ["C", 0.5, 0.3333, 0.2318], ["C", 0.6667, 0.6667, 0.2318], ["C", 0.8333, 0.0, 0.2318], ["C", 0.6667, 0.1667, 0.2318], ["C", 0.8333, 0.5, 0.2318], ["C", 0.0, 0.8333, 0.2318], ["C", 0.0, 0.3333, 0.2318], ["H", 0.1667, 0.6667, 0.2549], ["H", 0.3333, 0.0, 0.2549], ["H", 0.1667, 0.1667, 0.2549], ["H", 0.3333, 0.5, 0.2549], ["H", 0.5, 0.8333, 0.2549], ["H", 0.5, 0.3333, 0.2549], ["H", 0.6667, 0.6667, 0.2549], ["H", 0.8333, 0.0, 0.2549], ["H", 0.6667, 0.1667, 0.2549], ["H", 0.8333, 0.5, 0.2549], ["H", 0.0, 0.8333, 0.2549], ["H", 0.0, 0.3333, 0.2549], ["Si", 0.079, 0.6798, 0.761], ["O", 0.158, 0.6853, 0.7295], ["Si", 0.1634, 0.8616, 0.9314], ["O", 0.1925, 0.6819, 0.7843], ["O", 0.1605, 0.0491, 0.6748], ["O", 0.4526, 0.116, 0.6882], ["Si", 0.5173, 0.2762, 0.7021], ["Si", 0.5749, 0.7903, 0.8498], ["O", 0.727, 0.0553, 0.7952], ["O", 0.5087, 0.998, 0.9651], ["O", 0.0144, 0.7154, 0.9241], ["O", 0.5303, 0.3701, 0.6736], ["O", 0.3924, 0.2853, 0.7239], ["O", 0.0496, 0.1884, 0.914], ["O", 0.3895, 0.2289, 0.8335], ["Si", 0.8396, 0.417, 0.8857], ["O", 0.5525, 0.1024, 0.8271], ["O", 0.2456, 0.8072, 0.8499], ["Si", 0.855, 0.4161, 0.6485], ["O", 0.1293, 0.0653, 0.7393], ["O", 0.3715, 0.5008, 0.9199], ["Si", 0.2053, 0.5758, 0.717], ["O", 0.9448, 0.7383, 0.8179], ["O", 0.6204, 0.1526, 0.9185], ["O", 0.4913, 0.3001, 0.9182], ["O", 0.8256, 0.6356, 0.9644], ["O", 0.9821, 0.1661, 0.681], ["Si", 0.4953, 0.0251, 0.6662], ["Si", 0.2704, 0.2087, 0.7492], ["Si", 0.5418, 0.2099, 0.8969], ["O", 0.1798, 0.3536, 0.8704], ["Ga", 0.5686, 0.276, 0.8195], ["O", 0.1729, 0.5163, 0.8302], ["O", 0.7081, 0.3391, 0.6287], ["Si", 0.6443, 0.0612, 0.9427], ["Si", 0.6168, 0.0006, 0.8223], ["O", 0.3245, 0.6715, 0.6293], ["O", 0.0104, 0.9863, 0.6274], ["Si", 0.4981, 0.3218, 0.9527], ["O", 0.1244, 0.4631, 0.9195], ["O", 0.9162, 0.9278, 0.7805], ["O", 0.9738, 0.8044, 0.6697], ["O", 0.2258, 0.3361, 0.7545], ["Ga", 0.1195, 0.3463, 0.6661], ["Si", 0.9553, 0.9946, 0.7484], ["O", 0.8233, 0.1284, 0.6283], ["O", 0.6428, 0.6838, 0.916], ["O", 0.9169, 0.3166, 0.8846], ["O", 0.1571, 0.0092, 0.9264], ["O", 0.1691, 0.2609, 0.8167], ["O", 0.792, 0.1453, 0.963], ["O", 0.9241, 0.5566, 0.866], ["O", 0.6596, 0.0748, 0.6756], ["O", 0.1702, 0.8614, 0.629], ["Ga", 0.0144, 0.7381, 0.8533], ["O", 0.9124, 0.5534, 0.7581], ["O", 0.6579, 0.335, 0.7216], ["O", 0.4738, 0.7056, 0.8773], ["O", 0.3429, 0.2083, 0.6304], ["Si", 0.6563, 0.7851, 0.6613], ["O", 0.8419, 0.5207, 0.6721], ["O", 0.987, 0.515, 0.9648], ["Ga", 0.4447, 0.5066, 0.739], ["O", 0.41, 0.0846, 0.8784], ["Si", 0.2696, 0.923, 0.8766], ["Si", 0.0173, 0.869, 0.7955], ["O", 0.6566, 0.7074, 0.839], ["O", 0.9929, 0.5096, 0.6274], ["O", 0.6048, 0.5386, 0.7551], ["Si", 0.717, 0.8374, 0.9318], ["O", 0.1932, 0.847, 0.9651], ["O", 0.6464, 0.9355, 0.9235], ["O", 0.4966, 0.0286, 0.6306], ["O", 0.79, 0.9435, 0.6704], ["O", 0.6836, 0.9645, 0.8512], ["O", 0.6924, 0.8185, 0.9663], ["O", 0.8182, 0.4555, 0.919], ["O", 0.4981, 0.7252, 0.6746], ["O", 0.5023, 0.4679, 0.9656], ["O", 0.0797, 0.4081, 0.7225], ["O", 0.8248, 0.6562, 0.6261], ["O", 0.1898, 0.3549, 0.9643], ["Si", 0.5597, 0.529, 0.8411], ["O", 0.6762, 0.3054, 0.7831], ["Si", 0.0663, 0.3285, 0.8964], ["O", 0.1451, 0.3373, 0.6278], ["O", 0.2802, 0.8619, 0.9089], ["Si", 0.2284, 0.4063, 0.8371], ["Ga", 0.9759, 0.9883, 0.6901], ["O", 0.2097, 0.5771, 0.6806], ["Si", 0.252, 0.4937, 0.9425], ["O", 0.6706, 0.3141, 0.8743], ["Ga", 0.7177, 0.4516, 0.7543], ["Si", 0.8299, 0.6556, 0.6607], ["Si", 0.0575, 0.3104, 0.751], ["Si", 0.4038, 0.3549, 0.6516], ["O", 0.1458, 0.0036, 0.8127], ["O", 0.0795, 0.8299, 0.7668], ["O", 0.9413, 0.1409, 0.7458], ["O", 0.5306, 0.4913, 0.8756], ["Si", 0.3487, 0.7096, 0.6629], ["O", 0.3167, 0.6374, 0.9631], ["O", 0.1099, 0.9067, 0.8733], ["O", 0.3615, 0.6065, 0.7286], ["O", 0.487, 0.49, 0.6288], ["O", 0.6479, 0.8051, 0.6272], ["O", 0.2983, 0.3742, 0.674], ["Si", 0.2575, 0.1739, 0.8121], ["Ga", 0.8027, 0.2402, 0.7843], ["Si", 0.908, 0.576, 0.9431], ["O", 0.648, 0.4684, 0.8244], ["O", 0.3371, 0.2016, 0.7795], ["Si", 0.0297, 0.047, 0.9308], ["O", 0.9917, 0.353, 0.7778], ["O", 0.8755, 0.8906, 0.7219], ["Si", 0.8233, 0.1234, 0.6638], ["O", 0.8977, 0.3133, 0.6665], ["O", 0.0089, 0.046, 0.9657], ["O", 0.4823, 0.8163, 0.8218], ["O", 0.3635, 0.861, 0.6728], ["O", 0.6974, 0.6683, 0.6733], ["Ga", 0.2667, 0.7034, 0.82], ["O", 0.4017, 0.4957, 0.8292], ["Si", 0.0989, 0.9347, 0.6488], ["O", 0.8796, 0.9115, 0.92], ["O", 0.3554, 0.184, 0.9667], ["O", 0.6417, 0.3251, 0.9667], ["Si", 0.4991, 0.59, 0.8975]]}, "definitions": "The barrier for holes is the channel's valence edge less the insulator's, and that for electrons is the insulator's conduction edge less the channel's. By our own rule, the glass's valence edge passes over one filled level for every 20 anions, which in oxides usually puts it 0.2 to 0.7 eV under the highest, and with nitrogen can put it further. Its conduction edge passes over up to as many empty levels that are spread over fewer than ten atoms.", "run_times": ["r²SCAN and HSE06 on the channel's crystal (8 atoms): 8 s on 16 vCPUs (Intel Xeon).", "melt, quench and vibrations of the glass with PET-MAD, 6 runs (116 atoms): 928 to 2,333 s each on 4 vCPUs (AMD EPYC, Intel Xeon).", "r²SCAN relaxation of the glass in the DFT code, 6 runs (116 atoms): 116 to 770 s each on 16 vCPUs (AMD EPYC, Intel Xeon).", "levels of the glass in the DFT code, once with HSE06 and twice with dielectric-dependent PBE0, 6 runs (116 atoms): 387 to 1,150 s each on 16 vCPUs (AMD EPYC, Intel Xeon).", "melt and quench of the insulator on the channel with PET-MAD, 10 runs (296 atoms): 733 to 2,081 s each on 16 vCPUs (AMD EPYC, Intel Xeon).", "r²SCAN relaxation of the stack in the DFT code, 10 runs (392 atoms): 234 to 680 s each on 16 vCPUs (Intel Xeon)."]}